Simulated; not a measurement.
{"formula": "Cs2LiScI6", "space_group": "P-3m1", "property": "infrared spectrum", "method": {"name": "r²SCAN+rVV10, from the harmonic vibrations at Γ and the Born charges, with the response to a field in r²SCAN", "program": "dft", "known_error": "In our tests of r²SCAN on 200 measured infrared and Raman lines of 41 crystals, half of the frequencies were within 1.6% and nine in ten within 7%, soft ones worst, but no intensity was compared with a measurement."}, "notes": ["By symmetry, the optical modes are 3A1g + 4Eg, seen in Raman spectra alone; 4A2u + 5Eu, seen in infrared spectra alone; and A1u + A2g, seen in neither.", "Only a few kinds of bond are examined in naming a mode's motion, so it may also stretch others.", "The lines are at their harmonic, transverse frequencies. Stability away from Γ wasn't calculated. Intensities are areas, averaged over directions and for a mole of the formula as it's written. A relative one has the largest as 100, and is null where symmetry forbids the line. Brackets give the direction of the field that is absorbed. Only the main shares of the kinetic energy are given.", "The values leave out spin–orbit coupling.", "The remaining notes are on the crystal's structure and ground state.", "The gap of a halide in r²SCAN+rVV10 is typically 25 to 35% too narrow, by our tests."], "caution": "Some of these results are doubtful; see the notes after them.", "values": {"infrared_active_lines": 9, "strongest_line_cm-1": 234, "its_intensity_km_per_mol": 757, "total_intensity_km_per_mol": 1645, "highest_polar_longitudinal_frequency_cm-1": 306, "lines": [{"frequency_cm-1": 22, "symmetry": "A2g", "relative_intensity": null, "raman_active": false, "kinetic_energy": "I 100%", "motion": "turns ScI₆ groups"}, {"frequency_cm-1": 35, "symmetry": "A1g", "relative_intensity": null, "raman_active": true, "kinetic_energy": "Cs 99%"}, {"frequency_cm-1": 36, "symmetry": "Eg", "relative_intensity": null, "raman_active": true, "kinetic_energy": "Cs 62%, I 38%"}, {"frequency_cm-1": 38, "symmetry": "A2u (∥ c)", "relative_intensity": 4, "raman_active": false, "kinetic_energy": "Cs 75%, I 23%"}, {"frequency_cm-1": 46, "symmetry": "Eu (⊥ c)", "relative_intensity": 13, "raman_active": false, "kinetic_energy": "Cs 73%, I 26%"}, {"frequency_cm-1": 46, "symmetry": "Eg", "relative_intensity": null, "raman_active": true, "kinetic_energy": "I 69%, Cs 31%", "motion": "turns ScI₆ groups"}, {"frequency_cm-1": 49, "symmetry": "A1u", "relative_intensity": null, "raman_active": false, "kinetic_energy": "I 100%", "motion": "bends ScI₆ groups"}, {"frequency_cm-1": 64, "symmetry": "Eu (⊥ c)", "relative_intensity": 0, "raman_active": false, "kinetic_energy": "I 95%", "motion": "bends ScI₆ groups"}, {"frequency_cm-1": 72, "symmetry": "Eg", "relative_intensity": null, "raman_active": true, "kinetic_energy": "I 93%", "motion": "bends ScI₆ groups"}, {"frequency_cm-1": 78, "symmetry": "Eu (⊥ c)", "relative_intensity": 0, "raman_active": false, "kinetic_energy": "I 92%", "motion": "bends ScI₆ groups"}, {"frequency_cm-1": 88, "symmetry": "A1g", "relative_intensity": null, "raman_active": true, "kinetic_energy": "I 99%", "motion": "bends ScI₆ groups"}, {"frequency_cm-1": 94, "symmetry": "Eg", "relative_intensity": null, "raman_active": true, "kinetic_energy": "I 100%", "motion": "stretches Sc–I antisymmetrically"}, {"frequency_cm-1": 96, "symmetry": "A2u (∥ c)", "relative_intensity": 1, "raman_active": false, "kinetic_energy": "I 93%", "motion": "bends ScI₆ groups"}, {"frequency_cm-1": 128, "symmetry": "A1g", "relative_intensity": null, "raman_active": true, "kinetic_energy": "I 100%", "motion": "stretches Sc–I symmetrically"}, {"frequency_cm-1": 160, "symmetry": "Eu (⊥ c)", "relative_intensity": 3, "raman_active": false, "kinetic_energy": "Li 54%, Sc 37%"}, {"frequency_cm-1": 182, "symmetry": "A2u (∥ c)", "relative_intensity": 89, "raman_active": false, "kinetic_energy": "Sc 62%, Li 26%", "motion": "stretches Sc–I antisymmetrically"}, {"frequency_cm-1": 234, "symmetry": "Eu (⊥ c)", "relative_intensity": 100, "raman_active": false, "kinetic_energy": "Sc 49%, Li 43%", "motion": "stretches Sc–I antisymmetrically"}, {"frequency_cm-1": 302, "symmetry": "A2u (∥ c)", "relative_intensity": 6, "raman_active": false, "kinetic_energy": "Li 73%, Sc 25%"}]}, "structure": {"cell": {"a": 8.154, "c": 6.892}, "sites": [["Cs", "2d", "1/3", "2/3", 0.2553], ["Li", "1a", 0, 0, 0], ["Sc", "1b", 0, 0, 0.5], ["I", "6i", 0.166, 0.834, 0.7437]], "relaxed_in": "r²SCAN+rVV10", "starting_structure": "a calculated one from the Materials Cloud three-dimensional crystals database, as copied in the data set Massive Atomic Diversity"}, "ground_state": {"method": "r²SCAN+rVV10", "program": "dft", "energy_above_hull_meV_per_atom": 0, "magnetic_order": "none"}, "notes_on_the_results": {"notes": ["The second strongest line, at 182 cm⁻¹, is 89% as strong as the strongest, so a small error could make them change places.", "The Born charges, as means over directions and each element's atoms, are 1.42 for Cs, 1.10 for Li, 3.40 for Sc and −1.22 for I. A line's dipole needn't follow from the mean Born charges, since their principal values run from 0.85 to 1.59 for Li and from −1.90 to −0.75 for I."]}, "run_times": {"this_property": ["r²SCAN+rVV10 finite-difference Γ-point phonons with their ground state (10 atoms, 48 k-points): 2.0 min on 16 vCPUs (Intel Xeon).", "r²SCAN DFPT permittivity and Born charges with their ground state (10 atoms, 48 k-points, further k-points of its own for the field's response): 26 s on 16 vCPUs (AMD EPYC).", "Together these used 39 vCPU-minutes."]}}